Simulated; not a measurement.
{"material": "amorphous SiO₂/largely crystalline HfO₂ with an oxide layer of 75% Ba and 25% La", "family": "dipole layers between amorphous silica and largely crystalline hafnia", "design": {"dopant": "Ba", "codopant": "La", "share": 25}, "added_cations_1e14_per_cm2": {"Ba": 5.44, "La": 1.81}, "method": "Learned potentials made this structure. NEP89 quenched the two films, and PET-MAD relaxed them, and then, with every mass set to 25 u, melted the middle of the stack at 5000 K, held it at 3200 K for 4.5 ps, cooled it to 1400 K in 9 ps and then to 100 K, and relaxed it. r²SCAN at 500 eV (PAW, Γ point, dipole correction) then relaxed it for up to 12 steps, towards 0.12 eV/Å. Atoms tagged 0 stayed where the potentials put them, and those tagged 2 moved as one body. The undoped stacks' and crystalline oxides' values were calculated beforehand in the DFT code, with the same PAW files. A threshold shift is the vacuum step of a blank, which is the same stack with a layer of HfO₂, less this stack's.", "check_against_measurements": "This method missed its check: for six elements, differences between mean shifts were 0.32 V off, where 0.25 was allowed and predicting no change gives 0.44. That supports a large change's direction, and not its size. The other quantities are unchecked. No measured shift was compared for Ba.", "limits": "There is no silicon channel, gate metal or fixed charge, and the layer was put at the interface by hand. The potentials have no explicit long-range electrostatics. PET-MAD's energies favour large dipoles more than r²SCAN's do, so it probably exaggerates differences between layers. The slab's free faces can set its gap. The melt's height is fixed by an assumed volume for each oxide, which the added thickness mostly repeats.", "note": "This is one small glass. Its step scatters from glass to glass by 0.6 to 1.2 V, depending on the layer, so only the mean of many is a prediction. A state's shares are as the DFT code divides it among the atoms, and another division would give other shares.", "zero_of_the_shifts": "The blank only adds HfO₂ to HfO₂, which should shift nothing, yet its vacuum step lies 0.26 ± 0.05 V from that of the stack with no layer, for an unknown cause. So the zero of these shifts is unsure by about that much, and those from the blank were mostly more negative than the measured ones.", "threshold_shift_of_all_cells_V": {"mean": -1.266, "standard_error": 0.076, "cells": 128, "mean_from_the_stack_with_no_layer": -1.001}, "r2SCAN": {"vacuum_step_hafnia_less_silica_eV": -0.781, "slab_gap_eV": 3.563, "highest_filled_state_shares": {"O": 0.94, "Si": 0.0, "Hf": 0.03, "Ba": 0.03, "La": 0.0}, "lowest_empty_state_shares": {"O": 0.45, "Si": 0.0, "Hf": 0.54, "Ba": 0.01, "La": 0.0}, "threshold_shift_V": -0.309, "largest_force_left_eV_per_angstrom": 0.092, "dopants": {"Ba": {"effective_coordination_number": 5.47, "oxygen_bond_angstrom": 2.709, "share_of_its_oxygens_on_Si": 0.62, "share_of_its_oxygens_on_Hf": 0.38}, "La": {"effective_coordination_number": 6.83, "oxygen_bond_angstrom": 2.509, "share_of_its_oxygens_on_Si": 0.62, "share_of_its_oxygens_on_Hf": 0.54}}, "Si_O_Si_bridges": 42, "oxygens_on_one_Si": 12, "O_O_bonds": 0}, "structure_from_the_learned_potentials": {"cell_angstrom": [10.5, 10.5, 30.0], "elements": "O O O Si O O Si Si O O O O O O Si O O Si Si O O O Si O O Si Si Si Si O O O Si Si O O O O O O O O O Si O Si O O O O O O Si Si Si O Si O Si O Si O O Si O Si Si O O O O O O O Hf Hf O O O Hf O O O Hf O Hf Hf O O O O Hf O Hf O O Hf O Hf O Hf O O Hf O Hf O O O O O O Hf O O O O Hf Hf Hf O O O O O Hf O Hf O O O Hf Hf Hf O O Hf O Hf O O O O O Ba Ba Ba O O O Ba O Ba La La O O O Ba O O", "tags": "01010100010011000111100111110000001010000111001100110011100000001111001121211112211112222111111121111222212212222111221122211112121121122122112111111111111111111", "positions_angstrom": [[1.491, 1.993, 8.91], [10.15, 4.799, 9.872], [9.067, 2.102, 5.405], [7.899, 9.587, 13.932], [9.126, 8.83, 7.562], [1.222, 8.288, 12.486], [10.117, 4.784, 8.286], [3.852, 3.66, 6.574], [1.049, 8.034, 7.629], [2.475, 7.87, 10.183], [8.272, 7.332, 5.562], [5.706, 0.946, 8.132], [5.431, 1.31, 11.927], [0.174, 10.294, 8.578], [5.2, 6.271, 7.188], [8.322, 10.027, 5.367], [3.523, 3.583, 8.134], [0.661, 0.825, 9.679], [2.366, 4.078, 12.078], [3.025, 2.64, 12.605], [0.496, 9.458, 15.71], [2.605, 4.09, 5.661], [10.39, 8.672, 8.565], [10.005, 1.607, 10.529], [0.707, 3.949, 12.234], [8.58, 2.236, 10.944], [6.685, 0.342, 11.701], [9.966, 4.71, 11.499], [1.323, 4.971, 6.036], [8.034, 4.657, 5.758], [4.728, 7.453, 6.182], [4.507, 6.543, 8.636], [7.152, 0.854, 8.883], [3.943, 8.838, 6.478], [3.609, 1.694, 10.251], [4.949, 4.838, 6.484], [9.539, 6.098, 12.111], [9.481, 3.463, 7.582], [6.614, 1.457, 5.686], [8.233, 0.871, 7.664], [0.058, 4.29, 5.296], [7.041, 10.305, 10.149], [2.862, 5.294, 12.948], [3.916, 7.94, 9.362], [1.112, 4.947, 7.664], [1.286, 8.006, 6.016], [8.691, 3.677, 11.647], [2.56, 4.064, 10.45], [4.82, 10.1, 6.051], [6.773, 6.34, 7.449], [7.544, 2.23, 9.701], [10.375, 8.153, 10.083], [9.26, 3.594, 5.965], [5.319, 1.043, 6.541], [2.823, 2.848, 9.402], [1.318, 10.3, 10.782], [3.78, 1.345, 11.86], [9.29, 6.03, 7.647], [9.034, 8.709, 5.938], [0.013, 8.662, 5.288], [8.076, 6.075, 6.565], [2.578, 8.879, 5.628], [1.52, 6.485, 5.539], [8.101, 0.973, 6.041], [7.7, 0.284, 14.962], [1.258, 8.64, 10.949], [0.941, 8.128, 16.582], [4.924, 7.643, 15.847], [3.565, 8.89, 8.057], [4.25, 2.17, 6.145], [4.982, 8.317, 10.47], [7.951, 1.301, 12.121], [6.964, 5.312, 24.005], [0.096, 4.949, 22.013], [4.252, 5.549, 24.105], [5.205, 8.982, 20.376], [7.728, 4.003, 17.461], [9.261, 9.366, 19.54], [0.024, 2.932, 19.562], [4.368, 1.647, 24.145], [8.276, 0.198, 24.147], [1.728, 8.556, 17.934], [1.898, 6.014, 19.082], [8.722, 7.685, 20.458], [0.052, 4.642, 17.6], [7.033, 7.24, 23.319], [1.469, 3.505, 22.536], [5.33, 7.262, 24.538], [0.049, 3.43, 24.124], [0.396, 0.707, 18.197], [1.627, 7.119, 15.512], [1.828, 8.214, 19.9], [9.951, 7.502, 16.923], [10.084, 0.82, 20.009], [8.407, 1.239, 21.664], [5.602, 4.978, 15.71], [9.626, 9.02, 23.94], [3.551, 9.55, 21.861], [5.326, 7.472, 17.751], [7.134, 6.898, 17.275], [5.8, 3.872, 17.433], [8.092, 7.998, 24.712], [8.379, 6.122, 22.174], [9.242, 5.049, 23.699], [5.759, 1.896, 22.712], [3.543, 5.58, 20.13], [2.782, 2.056, 23.063], [4.962, 5.336, 22.29], [8.485, 5.62, 15.192], [2.397, 4.962, 23.542], [3.046, 10.438, 24.304], [8.551, 8.953, 22.23], [6.454, 3.818, 22.557], [1.267, 10.115, 20.591], [5.356, 2.45, 18.879], [7.086, 3.684, 20.766], [10.325, 6.709, 24.185], [4.241, 8.876, 23.774], [6.587, 6.57, 15.014], [6.931, 1.906, 19.904], [4.699, 3.597, 24.62], [5.56, 10.457, 24.265], [8.087, 3.236, 23.603], [7.854, 8.231, 14.81], [9.089, 6.002, 19.319], [0.294, 4.951, 19.721], [6.141, 0.232, 20.706], [9.453, 1.741, 23.482], [2.105, 2.655, 16.644], [0.274, 0.292, 24.092], [5.449, 9.394, 18.359], [0.335, 2.579, 17.388], [6.896, 0.056, 22.639], [8.834, 5.73, 17.227], [8.388, 1.283, 18.79], [2.945, 7.29, 24.0], [1.755, 0.16, 22.571], [6.146, 6.613, 13.13], [1.361, 6.767, 22.793], [5.866, 8.711, 22.372], [0.433, 1.708, 21.948], [2.792, 6.95, 21.377], [0.903, 8.736, 22.908], [2.327, 4.114, 20.781], [7.574, 2.85, 14.754], [2.949, 4.882, 15.582], [0.827, 0.55, 13.668], [3.251, 0.056, 12.608], [5.422, 2.416, 16.19], [9.728, 1.856, 15.946], [7.238, 7.274, 10.993], [6.69, 7.682, 20.133], [3.858, 7.92, 13.009], [9.006, 10.188, 16.993], [10.096, 7.314, 14.044], [9.305, 9.446, 13.15], [6.712, 9.573, 12.708], [0.306, 7.247, 20.813], [3.884, 0.814, 17.223], [4.716, 5.446, 18.421], [3.889, 7.716, 19.416]]}, "structure_after_r2SCAN": {"cell_angstrom": [10.5, 10.5, 30.0], "elements": "O O O Si O O Si Si O O O O O O Si O O Si Si O O O Si O O Si Si Si Si O O O Si Si O O O O O O O O O Si O Si O O O O O O Si Si Si O Si O Si O Si O O Si O Si Si O O O O O O O Hf Hf O O O Hf O O O Hf O Hf Hf O O O O Hf O Hf O O Hf O Hf O Hf O O Hf O Hf O O O O O O Hf O O O O Hf Hf Hf O O O O O Hf O Hf O O O Hf Hf Hf O O Hf O Hf O O O O O Ba Ba Ba O O O Ba O Ba La La O O O Ba O O", "tags": "01010100010011000111100111110000001010000111001100110011100000001111001121211112211112222111111121111222212212222111221122211112121121122122112111111111111111111", "positions_angstrom": [[1.491, 1.993, 8.91], [10.15, 4.73, 9.86], [9.067, 2.102, 5.405], [8.056, 9.464, 13.804], [9.126, 8.83, 7.562], [1.369, 8.275, 12.435], [10.117, 4.784, 8.286], [3.852, 3.66, 6.574], [1.049, 8.034, 7.629], [2.498, 7.82, 10.126], [8.272, 7.332, 5.562], [5.706, 0.946, 8.132], [5.495, 1.282, 11.87], [0.18, 10.291, 8.551], [5.2, 6.271, 7.188], [8.322, 10.027, 5.367], [3.523, 3.583, 8.134], [0.688, 0.803, 9.658], [2.423, 4.078, 12.055], [3.094, 2.644, 12.571], [0.777, 9.319, 15.513], [2.605, 4.09, 5.661], [10.39, 8.672, 8.565], [10.04, 1.575, 10.516], [0.761, 3.964, 12.228], [8.615, 2.186, 10.93], [6.722, 0.278, 11.672], [9.994, 4.669, 11.485], [1.323, 4.971, 6.036], [8.034, 4.657, 5.758], [4.728, 7.453, 6.182], [4.507, 6.543, 8.636], [7.152, 0.854, 8.883], [3.943, 8.838, 6.478], [3.633, 1.688, 10.233], [4.949, 4.838, 6.484], [9.549, 6.081, 12.01], [9.481, 3.463, 7.582], [6.614, 1.457, 5.686], [8.233, 0.871, 7.664], [0.058, 4.29, 5.296], [7.081, 10.272, 10.11], [2.953, 5.293, 12.897], [3.941, 7.944, 9.356], [1.112, 4.947, 7.664], [1.286, 8.006, 6.016], [8.755, 3.602, 11.678], [2.577, 4.064, 10.427], [4.82, 10.1, 6.051], [6.773, 6.34, 7.449], [7.558, 2.226, 9.703], [10.409, 8.157, 10.079], [9.26, 3.594, 5.965], [5.319, 1.043, 6.541], [2.83, 2.838, 9.399], [1.389, 10.281, 10.727], [3.844, 1.34, 11.84], [9.29, 6.03, 7.647], [9.034, 8.709, 5.938], [0.013, 8.662, 5.288], [8.076, 6.075, 6.565], [2.578, 8.879, 5.628], [1.52, 6.485, 5.539], [8.101, 0.973, 6.041], [7.942, 0.138, 14.869], [1.324, 8.624, 10.905], [1.271, 7.988, 16.348], [5.208, 7.392, 15.657], [3.565, 8.89, 8.057], [4.25, 2.17, 6.145], [5.015, 8.357, 10.439], [8.002, 1.221, 12.082], [7.367, 5.079, 23.736], [0.499, 4.716, 21.742], [4.655, 5.316, 23.836], [5.59, 8.77, 20.124], [8.095, 3.777, 17.189], [9.657, 9.145, 19.275], [0.379, 2.738, 19.321], [4.772, 1.413, 23.876], [8.679, -0.036, 23.878], [2.083, 8.38, 17.69], [2.286, 5.8, 18.802], [9.113, 7.47, 20.192], [0.43, 4.461, 17.333], [7.437, 7.006, 23.05], [1.873, 3.272, 22.267], [5.734, 7.029, 24.269], [0.453, 3.196, 23.856], [0.766, 0.521, 17.942], [1.977, 7.032, 15.256], [2.21, 7.988, 19.639], [10.293, 7.312, 16.667], [10.495, 0.622, 19.757], [8.81, 1.006, 21.39], [5.932, 4.732, 15.452], [10.03, 8.786, 23.671], [3.95, 9.316, 21.589], [5.689, 7.256, 17.542], [7.481, 6.666, 17.04], [6.161, 3.646, 17.192], [8.496, 7.764, 24.443], [8.782, 5.889, 21.905], [9.646, 4.816, 23.43], [6.162, 1.663, 22.443], [3.918, 5.348, 19.864], [3.186, 1.822, 22.794], [5.366, 5.103, 22.021], [8.795, 5.457, 14.947], [2.801, 4.728, 23.273], [3.45, 10.205, 24.035], [8.954, 8.72, 21.961], [6.857, 3.584, 22.288], [1.662, 9.894, 20.32], [5.733, 2.239, 18.653], [7.505, 3.455, 20.509], [10.729, 6.476, 23.916], [4.645, 8.643, 23.506], [6.864, 6.358, 14.785], [7.316, 1.682, 19.655], [5.103, 3.363, 24.35], [5.963, 10.224, 23.996], [8.49, 3.003, 23.334], [8.044, 8.091, 14.66], [9.457, 5.793, 19.052], [0.669, 4.758, 19.463], [6.533, 0.005, 20.445], [9.857, 1.508, 23.213], [2.476, 2.484, 16.462], [0.678, 0.058, 23.823], [5.801, 9.192, 18.108], [0.684, 2.394, 17.143], [7.299, -0.177, 22.37], [9.179, 5.512, 16.975], [8.765, 1.071, 18.533], [3.348, 7.056, 23.732], [2.159, -0.074, 22.302], [6.304, 6.503, 12.945], [1.765, 6.534, 22.524], [6.27, 8.477, 22.103], [0.836, 1.48, 21.679], [3.175, 6.708, 21.108], [1.307, 8.502, 22.639], [2.716, 3.876, 20.498], [7.896, 2.716, 14.542], [3.238, 4.78, 15.516], [0.913, 0.522, 13.567], [3.336, 0.054, 12.603], [5.779, 2.191, 15.971], [10.104, 1.711, 15.669], [7.324, 7.276, 10.869], [7.08, 7.469, 19.85], [3.968, 7.84, 13.05], [9.304, 9.978, 16.81], [10.309, 7.231, 13.909], [9.41, 9.334, 12.947], [6.779, 9.509, 12.673], [0.693, 7.008, 20.541], [4.233, 0.609, 16.971], [5.07, 5.222, 18.15], [4.269, 7.492, 19.172]]}, "run_times": ["melt and quench of 2 cells with the learned potential PET-MAD, 64 runs (161 atoms): 2,527 to 5,559 s each on 4 vCPUs (AMD EPYC, Intel Xeon).", "r²SCAN relaxation, 128 runs (161 atoms): 138 to 1,475 s each on 16 vCPUs (AMD EPYC, Intel Xeon).", "HSE06 single point, 4 runs (161 atoms): 414 to 770 s each on 16 vCPUs (AMD EPYC, Intel Xeon)."]}